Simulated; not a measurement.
{"formula": "LiIn2NpBr6", "space_group": "P2_1/c", "property": "Mössbauer parameters", "of": {"nucleus": "237Np"}, "method": {"name": "r²SCAN", "program": "dft", "known_error": "In our tests its isomer shifts missed 6 measured ones by 6 mm/s on average, of a range of 92."}, "notes": ["The parameters are for atoms at rest. They are calculated with harder PAW data than usual. Velocities are for the γ ray of 59.54 keV. They are calculated without the U, on the structure and in the magnetic order that r²SCAN+U gave. The coupling is eQVzz, for the ground level's tabulated quadrupole moment Q of +3886 mb (Stone, IAEA, INDC(NDS)-0833, 2021).", "The isomer shift is against NpAl₂, from the density at the nucleus by a straight line that is fitted to the measured shifts of 6 sites. So few sites, of which only one is in a metal, make the known error itself unsure. The one of Np(VI) was missed by 16 mm/s when it was left out of the fit. We haven't compared this nucleus's calculated couplings with measured ones.", "Spin–orbit coupling is left out, which can move the gradients at and beside In and Np. In our tests it moved some heavy elements' by next to nothing, and Bi's in Bi₂Se₃ by over half.", "The gradients are those of the magnetic state, whose order, uneven filling of the orbitals or slight distortion can give a site a gradient or an asymmetry that the structure's symmetry forbids.", "The remaining notes are on the crystal's structure and ground state.", "The ground state's moments on neptunium are the spins alone, without the orbital moments that spin–orbit coupling brings. The real moments on neptunium, and their order, may be quite different, or they may vanish.", "With spin–orbit coupling a gap in r²SCAN+U is usually too narrow, so it needn't be nearer the real one than the gap without.", "r²SCAN+U can choose the wrong magnetic order, or give one to a crystal that really has none."], "caution": "The crystal's structure or ground state is in some doubt; see the notes after the results.", "structure": {"cell": {"a": 7.466, "b": 7.996, "c": 13.142, "beta": 124.13}, "sites": [["Li", "2a", 0, 0, 0], ["In", "4e", 0.2246, 0.0801, 0.749], ["Np", "2d", 0.5, 0, 0.5], ["Br", "4e", 0.135, 0.1997, 0.451], ["Br", "4e", 0.2626, 0.6906, 0.4552], ["Br", "4e", 0.3421, 0.023, 0.2421]], "relaxed_in": "r²SCAN+U (U = 1 eV on Np)", "starting_structure": "a calculated one from the Alexandria database"}, "values": {"sites": {"Np": {"isomer_shift_mm_per_s": 29, "quadrupole_coupling_mm_per_s": null}}}, "ground_state": {"method": "r²SCAN+U", "program": "dft", "energy_above_hull_meV_per_atom": 36, "magnetic_order": "ferromagnetic", "kind_of_order_is_decided_in_this_method": false}, "notes_on_the_results": {"notes": ["At Np the calculation gives a quadrupole coupling eQVzz of −13.26 mm/s, from Vzz = −6.78 at 46° to its shortest bond (to Br) and η = 0.35, with Vzz in 10²¹ V/m².", "No quadrupole coupling is given as a value, since the f shell may be partly filled, and this calculation can't be relied on for which of its orbitals are filled.", "No hyperfine field is given, since at Np it usually comes mostly from the 5f electrons' orbital moment, which needs spin–orbit coupling.", "The remaining notes are on the crystal's structure and ground state.", "The magnetic order is undecided, since the lowest states are too close to rank with confidence. The spins lie 7.5 Å or more apart and hardly couple, so they would be paramagnetic at all but the lowest temperatures.", "The electrons with a U may settle in several states, and this is the lowest that a search found in this cell."]}, "run_times": {"this_property": ["r²SCAN single point (20 atoms, 18 k-points, spin-polarised): 2.3 min on 4 vCPUs (Intel Xeon).", "r²SCAN single point (20 atoms, 75 k-points, spin-polarised): 36 s on 16 vCPUs (AMD EPYC).", "r²SCAN single point with electric field gradients (20 atoms, 75 k-points, spin-polarised, 800 eV cutoff): 5.7 min on 16 vCPUs (Intel Xeon).", "Together these used 1.8 vCPU-hours."]}}